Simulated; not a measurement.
{"fragment": "Mo(CO)3", "formula": "MoC3O3", "face": "β-Mo₂N(001)", "about": "Part of a network of reactions for the thermal atomic layer deposition of Mo2N on itself. The slab was cut from the crystal at rev-vdW-DF2's lattice (a = 4.244, c = 7.987 Å), and is 10.3 Å thick, with its lowest 67% of atoms held and Mo and N outermost. In rev-vdW-DF2 it had the lowest surface energy of 12 endings with the film's own formula, of 8 low-index faces that aren't polar, each in its smallest cell. In rev-vdW-DF2's tests of this slab with Cl, CO and an adatom, a finer k-mesh than the energies' moved an energy of adsorption by up to 0.03 eV (1.3%), a wider cell (where the site was the same) by 0.01 eV (0.4%), and more held layers by 0.01 eV (0.6%), where the percentages are of those energies' mean size. In rev-vdW-DF2 3.5% of the bulk crystal's phonon modes are imaginary, down to 125i cm⁻¹, so it may distort, though this slab didn't. By that functional's static energies this ending would take up more N wherever the film is stable, so a lone fragment here binds to a face that would probably be partly covered. Vibrations are taken on a rigid slab, so by the reduced mass the stretch of a bond to one of its N, other than H's, can be a quarter or more too low. The film is taken to be this form of the crystal, though it may grow in another, or be amorphous.", "method": "Plane-wave PAW DFT. rev-vdW-DF2 made the structures and vibrations, from starts that learned potentials proposed, and r²SCAN+rVV10, optB88-vdW and RPBE are single points on those structures. optB88-vdW is close kin to rev-vdW-DF2, so their agreement shows little, and RPBE has no dispersion, so it binds large fragments too weakly. A star marks what is adsorbed. Each fragment is alone in its cell on a clean face, where a film that grows is crowded and rough. Energies are electronic, with no zero-point energy unless they say so. The slab is Mo72N36, with its lowest 72 atoms held, in a cell of 1.08 nm² by 27.5 Å, with a dipole correction. Its k-mesh is 2×2 shifted for structures and 3×3 shifted for energies, which are extrapolated from a Gaussian smearing of 0.2 eV. Each energy had a search for lower electronic states. rev-vdW-DF2's also tested for a magnet, and the other methods have spin only where it found one. Free molecules and solids were relaxed in rev-vdW-DF2 too, in cells and meshes of their own, and each method has one cutoff for them and the slab. Atoms count as bonded within 1.22 times the sum of their covalent radii plus 0.1 Å, and hollows of different stacking aren't told apart. Wavenumbers are with the slab held still, so by the reduced mass the stretch of a bond to one of its atoms is too low, by up to about half where that atom is much the lighter.", "search": "The learned potential PET-MAD relaxed 112 starts, which were made by docking it at random sites. It then tried 96 changes to the lowest. Another learned potential relaxed 144 more starts. DFT relaxed 5 of the proposed structures.", "known_errors": ["Against 9 binding energies of H, O and small molecules on Ru, Rh and Ir, derived from measurements, the mean absolute error was 0.33 eV (29% of the mean size) in rev-vdW-DF2, 0.49 (43%) in r²SCAN+rVV10, 0.33 (29%) in optB88-vdW and 0.29 (25%) in RPBE. In rev-vdW-DF2, all of them were too strong. RPBE's error is mostly that of NH₃ and two alkanes, which it binds too weakly or not at all. In rev-vdW-DF2, 7 differences between them of over 0.2 eV (0.61 on average) were 25% off, and 100% had the right sign. So rev-vdW-DF2 missed our pass mark (0.2 eV and 25%, with differences under 50% off and 85% right in sign). Trends between faces are barely tested. No measured case had a halogen, a precursor or a large ligand, or was on Mo or a compound.", "In all 26 whole reactions that were checked against tabulated enthalpies (of metal halides, carbonyls and RuO₄), all four methods put the way from the gaseous precursor to the film too far uphill, by a mean 1.6 to 1.9 eV a molecule (47% to 57% of the mean size). Their spread doesn't show this error, and how it's shared among the steps is unknown.", "A random 75 early fragments were searched again, about three times as hard and from another seed. In rev-vdW-DF2 that found a state over 0.1 eV lower (3% of a mean formation energy) in 6 of them, by at most 0.8 eV. The larger ones among them had had about 50 to 65 starts on PET-MAD, where later ones have 112."], "first_starts_that_became_something_else_on_PET-MAD": {"Mo(CO)2* + CO*": 2}, "in_rev-vdW-DF2": {"bonded": "Mo to 2 Mo and 1 N; C to 4 Mo; O to 1 Mo (×3); C to 2 Mo", "bonds_to_the_slab_Å": {"Mo1–N(s)": [2.32], "Mo1–Mo(s)": [2.39, 2.74], "C2–Mo(s)": [2.15, 2.25, 2.28, 2.36], "O3–Mo(s)": [2.44], "C4–Mo(s)": [2.17, 2.54], "O5–Mo(s)": [2.2], "O7–Mo(s)": [2.26]}, "own_bonds_Å": {"Mo1–O3": 2.29, "C2–O3": 1.34, "Mo1–C4": 2.07, "C4–O5": 1.25, "Mo1–C6": 1.91, "C6–O7": 1.22}, "bader_charge_e": -1.7, "bader_charges_e": {"Mo1": 1.03, "C2": -0.18, "O3": -1.09, "C4": 0.3, "O5": -1.12, "C6": 0.55, "O7": -1.18}, "work_function_eV": {"clean": 4.15, "with_it": 4.59}, "d_band_centre_of_the_bonded_atoms_when_clean_eV": -0.31, "largest_move_of_a_slab_atom_Å": 0.24, "wavenumbers_cm-1": "98 115 159 169 192 206 236 248 287 316 385 399 438 453 476 501 507 542 1046 1437 1593", "poses_and_their_eV_above_it_on_the_structures_mesh": [["Mo to 2 Mo and 1 N; C to 4 Mo; O to 1 Mo (×3); C to 2 Mo", 0.0], ["Mo to 4 Mo and 1 N; C to 1 Mo; C to 2 Mo (×2); O to 2 Mo (×2)", 0.19], ["Mo to 3 Mo and 1 N; C to 2 Mo; O to 1 Mo (×2); C to 4 Mo", 0.22], ["Mo to 4 Mo and 1 N; C to 4 Mo; O to 1 Mo; C to 2 Mo (×2); O to 2 Mo (×2)", 0.3]], "structure_Å": "Mo1 0.00 0.00 1.73; C2 -2.34 -1.21 0.75; O3 -1.69 -1.54 1.87; C4 1.41 1.50 1.55; O5 1.84 2.63 1.87; C6 -0.77 1.70 2.10; O7 -1.10 2.87 1.96; Mo(s) -1.05 0.28 -0.40; N(s) 0.65 -1.39 -0.01; Mo(s) 1.95 0.31 -0.18; Mo(s) -3.89 -2.68 -0.25; Mo(s) -3.90 0.08 -0.23; Mo(s) -1.10 -2.67 -0.21; Mo(s) 2.04 3.17 -0.25; Mo(s) -0.97 3.30 -0.25"}, "doubts": ["Some of these results are doubtful; see the notes after them."], "notes_on_the_results": {"doubts": ["It has a ligand that touches its Mo only by another atom than the usual C, which is 2.81 Å away.", "In DFT 1 of its 5 starts didn't stay whole, and the lowest of those became Mo(CO)2* + CO*, so this minimum may be a high and short-lived one, whose energy is no guide to how strongly the face binds it."]}, "run_times": ["a search for a fragment's poses with the learned potential PET-MAD (115 atoms): 1,431 s on 16 vCPUs (Intel Xeon).", "relaxations with a learned potential, and not DFT (115 atoms): 41 s on one shared H100.", "rev-vdW-DF2 relaxation of a slab, 6 runs (108 to 115 atoms): 56 to 984 s each on 16 vCPUs (AMD EPYC, Intel Xeon).", "rev-vdW-DF2 single point on a slab, with a search for lower electronic states, 3 runs (108 to 115 atoms): 31 to 1,487 s each on 16 vCPUs (AMD EPYC, Intel Xeon).", "r²SCAN+rVV10 single point on a slab, with a search for lower electronic states, 2 runs (108 to 115 atoms): 227 to 463 s each on 16 vCPUs (AMD EPYC, Intel Xeon).", "optB88-vdW single point on a slab, with a search for lower electronic states, 2 runs (108 to 115 atoms): 95 to 156 s each on 16 vCPUs (Intel Xeon).", "RPBE single point on a slab, with a search for lower electronic states, 2 runs (108 to 115 atoms): 74 to 122 s each on 16 vCPUs (AMD EPYC, Intel Xeon).", "rev-vdW-DF2 force constants of an adsorbate by finite differences in the DFT code, 2 runs (115 atoms): 360 to 2,465 s each on 16 vCPUs (AMD EPYC, Intel Xeon)."]}